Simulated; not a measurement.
{"film": "densified amorphous SiO₂", "guest": "Pb", "method": "Plane-wave PAW DFT in our DFT code, at Γ, in fixed periodic cells with one added atom of the guest. Many starts were proposed by a learned potential, and r²SCAN found every structure here, with a cutoff of 330 eV, coarse grids and a held total spin. Energies are single points at those structures, with a free spin and the program's search for lower electronic states, in r²SCAN, r²SCAN+rVV10 and PBEsol at 570 eV, and in HSE06 and DD-PBE0 at 510 eV. (The cutoffs are smooth, and the program's warnings quote their upper ends, 10% higher.) Another method may prefer another site, spin or path than r²SCAN's. DD-PBE0 is PBE0 with 1/ε∞ of exact exchange, here 0.43. A full shell with a wide gap was tested for a magnetic state only in r²SCAN. There is no spin–orbit coupling, and no thermal or zero-point term. A cell's highest filled and lowest empty Kohn–Sham levels are given where they lie at the guest, shifted for its images, which can put them outside the gap.", "cells": "The film is modelled by 5 periodic cells, with no surface, which were chosen from 12 for a low energy and a wide gap. Each was built from chosen groups, with no dangling bond, by Wooten, Winer and Weaire's bond switching on our own rough springs, at a chosen 2.7 g/cm³, so its chemistry is assumed, and a deposited film has more defects. The learned potential PET-MAD-S 1.6 then relaxed each, with or without a brief anneal, and kept whichever of 40 or more local disturbances lowered it, and r²SCAN+rVV10 relaxed it to zero stress. This record uses 2 of them.", "check_against_measurements": "We found no measured energy of solution or charge level to check these against. Ten ions' bonds in silica, two silicate glasses and As₂Se₃ were a mean of 3.7% from those in X-ray absorption, and mostly too long, which missed our mark of 3%. The measured ions have compensating charges nearby, which these lack, and six are in a glass of another composition.", "known_errors": "Cells scatter by a median 0.14 eV, and in 10 trials another seed's first search moved the stablest energy by a mean of 0.15 eV (each about 6% of a typical one), and at worst by 0.65 eV. In cells four times as large, 9 energies at charge +1 moved by a mean of 0.02 eV (about 1%), 16 at +2 by 0.10 eV (2%), and 10 at higher charges by 0.25 eV (5%), and at worst by 0.53 eV. About a tenth of charged sites have a potential that is centred away from the guest, and can be further off. VASP's r²SCAN, at the same structures, differed from 21 energies of solution by a mean of 0.04 eV (1.5%). A search twice as hard found a site over 0.1 eV lower for 16 of 81 charges, and ended that much higher for 3. Real films have rarer and deeper sites, and other defects, than a few small cells do, and their density may differ.", "film_alone": {"atoms_in_a_cell": {"Si": 40, "O": 80}, "density_g_per_cm3": 2.57, "r²SCAN_permittivity_at_Γ_as_a_median_of_three_cells": {"static": 4.32, "optical": 2.33}, "gap_at_Γ_eV": {"r²SCAN": 6.37, "r²SCAN+rVV10": 6.26, "PBEsol": 5.62, "HSE06": 7.54, "DD-PBE0": 10.23}}, "definitions": "An energy of solution is that of moving one atom from its own crystal (fcc Pb, relaxed in each semilocal method on a dense mesh), or from the vacuum, to the lowest site found in a cell. Any electrons go to or from the middle of that method's gap. A real contact sets another Fermi level, and each eV higher adds the charge × 1 eV, so a negative energy needn't mean that the metal dissolves. A charge is the whole cell's, and needn't be the guest's oxidation state. Its images are corrected by Kumagai and Oba's scheme. Charges from 0 to +3 were tried. A learned potential relaxed over 100 starts in a cell, in its voids and its bonds, and at each charge r²SCAN relaxed the lowest few and some others. The guest replaces no atom, so a slow reaction with the film could end lower. A charge has values only if r²SCAN leaves no loose electron, hole or spin in the film in at least half of the cells, though the film's own bonds may take up or give a pair of electrons. A level under 0 or over the gap lies in a band. Two of the film's atoms count as bonded up to 0.33 Å over their covalent radii's sum, unless both are Si, Ge, B or P and they share two or more N, O or C neighbours. A bond is listed as broken or made only if their distance also changes by over 0.5 Å, and a metal's contacts with metals, Si or Ge aren't listed.", "stablest_charge_at_mid-gap": {"r²SCAN": "+1", "r²SCAN+rVV10": "+1", "PBEsol": "+1", "HSE06": "+2", "DD-PBE0": "+2"}, "its_mean_energy_of_solution_eV": {"from_its_crystal": {"r²SCAN": 1.83, "r²SCAN+rVV10": 1.61, "PBEsol": 2.08}, "from_the_free_atom": {"r²SCAN": -0.98, "r²SCAN+rVV10": -1.49, "PBEsol": -1.26, "HSE06": -0.9, "DD-PBE0": -1.27}}, "references'_moments_μB": {"the_free_atom": 2.0}, "mean_charge_levels_over_the_valence_edge_eV": {"r²SCAN": {"+2/+1": 2.92, "+1/0": 4.08}, "r²SCAN+rVV10": {"+2/+1": 2.9, "+1/0": 4.06}, "PBEsol": {"+2/+1": 2.78, "+1/0": 3.51}, "HSE06": {"+2/+1": 3.78, "+1/0": 4.97}, "DD-PBE0": {"+2/+1": 5.26, "+1/0": 6.65}}, "methods_agree_on": {"the_stablest_charge": false, "the_sign_from_its_crystal": true, "the_sign_from_the_free_atom": true}, "by_charge": {"0": {"mean_from_its_crystal_eV": {"r²SCAN": 2.73, "r²SCAN+rVV10": 2.54, "PBEsol": 2.79}, "mean_from_the_free_atom_eV": {"r²SCAN": -0.09, "r²SCAN+rVV10": -0.56, "PBEsol": -0.56, "HSE06": 0.3, "DD-PBE0": 0.41}, "r²SCAN_lowest_sites": {"cell 1": {"from_its_crystal_eV": 2.91, "film's_bonds_changed": {"broken": {"Si–O": 1}}, "neighbours_Å": "O 2.19, O 2.54, Si 2.73", "guest's_Bader_charge_e": 1.06, "cell's_moment_μB": 0, "highest_filled_level": {"over_the_film's_valence_edge_eV": 2.96, "share_on_the_guest": 0.27}, "lowest_empty_level": {"over_the_film's_valence_edge_eV": 6.28, "share_on_the_guest": 0.41}, "atoms_within_3.6_Å_of_the_guest_xyz": "O 0.02 1.52 -1.56; O -1.84 1.49 0.91; Si 2.65 0.00 0.66; O 1.56 -0.54 -2.18; O -0.03 -2.51 -1.49; O -0.91 -2.65 0.95; Si 1.21 1.07 -2.51; O -0.84 0.39 2.98; Si -2.25 0.63 2.23; O 2.62 -1.58 1.13; O -2.79 -0.83 1.83; Si -2.46 -2.19 1.00; O 1.44 2.80 1.41; Si 1.14 -2.06 -2.52; Si -0.03 -3.46 -0.15; O -2.89 -1.99 -0.53"}, "cell 2": {"from_its_crystal_eV": 2.54, "film's_bonds_changed": {"broken": {"Si–O": 1}}, "neighbours_Å": "O 2.15, O 2.56, Si 2.76", "guest's_Bader_charge_e": 1.06, "cell's_moment_μB": 0, "highest_filled_level": {"over_the_film's_valence_edge_eV": 2.78, "share_on_the_guest": 0.28}, "lowest_empty_level": {"over_the_film's_valence_edge_eV": 6.04, "share_on_the_guest": 0.41}, "atoms_within_3.6_Å_of_the_guest_xyz": "O 0.26 1.77 1.19; O -2.15 0.98 -1.00; Si 2.04 1.12 -1.48; O 1.42 -0.95 2.22; O -2.55 0.98 1.47; O 0.32 -3.05 1.14; O 3.01 -0.24 -1.34; Si -1.94 0.91 -2.60; O -0.83 -0.12 3.30; Si 1.74 -2.45 1.66; O -1.71 -0.66 -2.99; O 0.25 -2.42 -2.60; Si -3.37 1.15 0.10; Si 0.10 3.32 1.33; O -0.63 1.71 -3.08"}}}, "+1": {"mean_from_its_crystal_eV": {"r²SCAN": 1.83, "r²SCAN+rVV10": 1.61, "PBEsol": 2.08}, "mean_from_the_free_atom_eV": {"r²SCAN": -0.98, "r²SCAN+rVV10": -1.49, "PBEsol": -1.26, "HSE06": -0.89, "DD-PBE0": -1.12}, "r²SCAN_lowest_sites": {"cell 1": {"from_its_crystal_eV": 2.09, "charge_correction_in_that_eV": 0.4, "film's_bonds_changed": "none", "neighbours_Å": "O 2.62, O 2.63, O 2.64, O 2.69", "guest's_Bader_charge_e": 0.88, "cell's_moment_μB": 1.0, "guest's_Hirshfeld_moment_μB": 0.65, "highest_filled_level": {"over_the_film's_valence_edge_eV": 3.28, "share_on_the_guest": 0.6}, "lowest_empty_level": {"over_the_film's_valence_edge_eV": 4.83, "share_on_the_guest": 0.55}, "atoms_within_3.6_Å_of_the_guest_xyz": "O 1.97 1.30 -1.13; O -2.58 0.06 -0.49; O 1.18 -1.43 1.88; O -0.96 0.60 -2.44; O -0.73 0.11 2.67; Si -2.33 -0.23 -2.07; O 1.36 -2.91 -0.36; Si 1.45 2.85 -0.94; Si 0.29 -1.03 3.21; O -2.60 1.62 1.56; O -0.07 3.12 -1.47; Si -1.45 1.60 2.70; O 1.51 3.09 0.65; Si 1.56 -2.90 1.23"}, "cell 2": {"from_its_crystal_eV": 1.57, "charge_correction_in_that_eV": 0.39, "film's_bonds_changed": "none", "neighbours_Å": "O 2.54, O 2.67, O 2.72", "guest's_Bader_charge_e": 0.89, "cell's_moment_μB": 1.0, "guest's_Hirshfeld_moment_μB": 0.73, "highest_filled_level": {"over_the_film's_valence_edge_eV": 2.93, "share_on_the_guest": 0.68}, "lowest_empty_level": {"over_the_film's_valence_edge_eV": 4.33, "share_on_the_guest": 0.57}, "atoms_within_3.6_Å_of_the_guest_xyz": "O 1.29 -0.47 2.13; O -0.67 2.46 0.80; O -2.53 -0.02 -0.99; O 0.48 -2.32 -2.23; O -2.65 -2.13 0.79; O 1.66 -3.08 0.02; Si -1.84 2.30 1.96; Si 2.96 -0.32 1.99"}}}, "+2": {"mean_from_its_crystal_eV": {"r²SCAN": 2.1, "r²SCAN+rVV10": 1.84, "PBEsol": 2.11}, "mean_from_the_free_atom_eV": {"r²SCAN": -0.71, "r²SCAN+rVV10": -1.26, "PBEsol": -1.23, "HSE06": -0.9, "DD-PBE0": -1.27}, "r²SCAN_lowest_sites": {"cell 1": {"from_its_crystal_eV": 2.17, "charge_correction_in_that_eV": 1.54, "film's_bonds_changed": "none", "neighbours_Å": "O 2.44, O 2.62, O 2.64, O 2.66, O 2.67", "guest's_Bader_charge_e": 1.57, "cell's_moment_μB": 0, "lowest_empty_level": {"over_the_film's_valence_edge_eV": 2.97, "share_on_the_guest": 0.58}, "atoms_within_3.6_Å_of_the_guest_xyz": "O 2.10 -1.23 0.24; O 1.61 1.69 -1.19; O -2.41 -0.28 1.04; O -1.85 -1.47 -1.23; O 0.60 -1.32 2.24; O 1.49 -1.32 -2.24; Si -3.08 -0.85 -0.36; O 1.29 2.79 1.06; O -0.69 1.86 -2.59; Si 1.86 -2.18 1.58; Si 2.79 -1.43 -1.26; Si 0.57 2.71 -2.02; Si 2.48 2.47 0.01"}, "cell 2": {"from_its_crystal_eV": 2.03, "charge_correction_in_that_eV": 1.51, "film's_bonds_changed": "none", "neighbours_Å": "O 2.55, O 2.59, O 2.67", "guest's_Bader_charge_e": 1.57, "cell's_moment_μB": 0, "lowest_empty_level": {"over_the_film's_valence_edge_eV": 2.9, "share_on_the_guest": 0.57}, "atoms_within_3.6_Å_of_the_guest_xyz": "O 2.04 -1.52 -0.13; O -0.92 -2.40 0.34; O -1.01 -1.45 -2.00; O 1.37 -0.55 -2.37; O 1.11 0.56 2.51; O -2.27 1.52 0.73; O 0.52 2.57 1.14; Si 0.38 2.00 2.65; Si -1.52 -2.79 -1.20; Si 2.64 -1.33 -1.67; Si 0.07 -1.12 -3.22; O -1.27 -1.66 2.93"}}}}, "charges_with_no_value": {"+3": "In r²SCAN a hole lies in the film, or in a new bond between its anions, in most or all of the cells."}, "run_times": ["the guest's starting places, by geometry alone, 2 runs: 10 to 14 s each on 4 vCPUs (AMD EPYC 9755).", "relaxations with a learned potential, and not DFT, 16 runs (121 atoms): 6 to 31 s each on one shared H100.", "relaxations at each charge, in r²SCAN at the searches' cutoff, in our DFT code, 2 runs (121 atoms): 79 to 102 s each on one H100.", "single points in r²SCAN, then r²SCAN+rVV10, then PBEsol, with the search for lower states, in our DFT code, 8 runs (120 to 121 atoms): 51 to 269 s each on 8 vCPUs (AMD EPYC, AMD EPYC 9755).", "single points in HSE06, then DD-PBE0, with the search for lower states, in our DFT code, 2 runs (120 atoms): 13 to 21 s each on one H200.", "single points in HSE06, then DD-PBE0, with the search for lower states, in our DFT code, 6 runs (121 atoms): 18 to 36 s each on one H100.", "relaxations of the film with the guest taken out, in r²SCAN at the searches' cutoff, in our DFT code, 2 runs (120 atoms): 153 to 174 s each on 4 vCPUs (AMD EPYC 9755).", "the free atom in r²SCAN, in our DFT code (1 atoms): 520 s on 8 vCPUs (AMD EPYC).", "the free atom in r²SCAN+rVV10, in our DFT code (1 atoms): 533 s on 8 vCPUs (AMD EPYC).", "the free atom in PBEsol, in our DFT code (1 atoms): 472 s on 8 vCPUs (AMD EPYC).", "the free atom in HSE06, in our DFT code (1 atoms): 110 s on 8 vCPUs (AMD EPYC).", "the free atom in DD-PBE0, in our DFT code (1 atoms): 134 s on 8 vCPUs (AMD EPYC 9755).", "the guest's own crystal, relaxed in r²SCAN, in our DFT code (1 atoms): 16 s on 8 vCPUs (AMD EPYC).", "the guest's own crystal, relaxed in r²SCAN+rVV10, in our DFT code (1 atoms): 16 s on 8 vCPUs (AMD EPYC).", "the guest's own crystal, relaxed in PBEsol, in our DFT code (1 atoms): 12 s on 8 vCPUs (AMD EPYC)."]}